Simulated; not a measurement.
{"formula": "NiV2Se6", "space_group": "C2/m", "property": "Bader charges", "method": {"name": "r²SCAN+rVV10, with Bader's analysis of the density", "program": "our DFT code", "known_error": "In our tests on over 100 crystals, our DFT code's and VASP's mean charges of an element differed by 0.01 e in the median, and by about 0.3 e at most, in perchlorates, where our DFT code's match a calculation with all the electrons."}, "notes": ["A Bader charge is not an oxidation state: in a salt it's usually smaller, and in an alloy it also counts how the atoms share the space.", "Our own script averages the atoms' charges, and gives any maximum of the density on a bond between two like atoms of a non-metal or metalloid to those atoms.", "Electrons between the atoms, as in an electride, count as an atom's unless the density has a maximum there."], "values": {"mean_charges_e": {"Ni": 0.34, "V": 1.39, "Se": -0.52}, "mean_basin_volumes_Å3": {"Ni": 12.8, "V": 9.3, "Se": 24.5}}, "structure": {"cell": {"a": 12.425, "b": 3.223, "c": 10.078, "beta": 117.82}, "sites": [["Ni", "2a", 0, 0, 0], ["V", "4i", 0.3261, 0, 0.713], ["Se", "4i", 0.0043, 0, 0.2312], ["Se", "4i", 0.2087, 0, 0.1236], ["Se", "4i", 0.3352, 0, 0.4587]], "relaxed_in": "r²SCAN+rVV10", "starting_structure": "a calculated one from the Alexandria database"}, "ground_state": {"method": "r²SCAN+rVV10", "program": "our DFT code", "energy_above_hull_meV_per_atom": 76, "magnetic_order": "none"}, "run_times": {"this_property": ["Our DFT code, r²SCAN+rVV10 single point with Bader charges (9 atoms, 525 k-points): 19 s on 16 vCPUs (AMD EPYC)."]}}